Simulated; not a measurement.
{"formula": "MgCoRhSi", "space_group": "F-43m", "property": "magnetic ground state among collinear orders", "method": {"name": "r²SCAN", "program": "dft", "known_error": "On metals of V to Ni other than oxides and halides in our tests, it told rightly whether a magnet has a net moment or is an antiferromagnet in 82 of 96, made strong magnets' net moments 14% too large on average, and gave moments to 13 of 22 that have no magnetic order. Its competing phases and elements may have used any of our builds. Put on one zero, their energies agreed within 0.13 meV per atom in nine of ten, but about one magnetic run in fifty ended in another state."}, "notes": ["The moments are spins alone, and a site's is that within a sphere whose radius is about 0.4 of its atom's shortest bond.", "r²SCAN puts the magnetic metals Cr, Fe and Co too low in energy beside many of their compounds, so one that has been made can seem unstable, most of all where that element is among its competing phases.", "Plain r²SCAN's moments in the antiferromagnetic metals that we tested were about right where the measured ones are large, but 1 to 2 μB too high where those are about 2 μB or less. Plain r²SCAN also gives moments, small or large, to many metals that have no magnetic order."], "caution": "Some of these results are doubtful; see the notes after them.", "structure": {"cell": {"a": 5.839}, "sites": [["Mg", "4a", 0, 0, 0], ["Co", "4c", 0.25, 0.25, 0.25], ["Rh", "4d", 0.75, 0.75, 0.75], ["Si", "4b", 0.5, 0.5, 0.5]], "relaxed_in": "r²SCAN", "starting_structure": "a calculated one from the Open Quantum Materials Database"}, "values": {"magnetic_order": "antiferromagnetic", "kind_of_order_is_decided_in_this_method": true, "net_moment_μB_per_formula_unit": 0.0, "site_moments_μB": {"Co": [0.98, -0.98]}, "list_of_orders": [{"order": "the ground state's order (spins opposed in 2/3 of the Co–Co pairs at 4.12 Å and none at 5.83 Å)", "energy_meV_per_magnetic_atom": -72}, {"order": "spins opposed in 2/3 of the Co–Co pairs at 4.12 Å and 1/3 at 5.83 Å", "energy_meV_per_magnetic_atom": -65}, {"order": "parallel spins (0.6 μB on Co)", "energy_meV_per_magnetic_atom": 0}, {"order": "no moments", "energy_meV_per_magnetic_atom": 14.6}]}, "ground_state": {"method": "r²SCAN", "program": "dft", "energy_above_hull_meV_per_atom": 73}, "notes_on_the_results": {"notes": ["By their coarse meshes of k-points, the list's energies can be several meV off.", "Spins are opposed in 2/3 of the Co–Co pairs at 4.13 Å and in none at 5.84 Å. The spins form alternating (100) layers, 2.9 Å apart.", "This is the lowest state found from five collinear starts. The list's distances and energies, per Co, are from rougher runs with fewer k-points, on the structure relaxed from parallel spins. With the two compared states relaxed and with the full k-points, this state lies 73 meV per Co below parallel spins."]}}